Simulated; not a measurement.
{"formula": "MnFeSi2", "space_group": "P4/mmm", "property": "orbital make-up of the electronic states", "method": {"name": "r²SCAN, with Löwdin's projections of the states", "program": "our DFT code", "known_error": "In our tests on 61 crystals, our DFT code and VASP agreed within 0.05 eV on a centre and 1 point on a share nine times in ten, but another choice of orbitals often changes a share by 10 to 60% of itself, and typically moves a centre by 0.1 eV, or by 0.3 for an early metal's d and 0.7 for a metal's p."}, "notes": ["Our DFT code projects the states on free atoms' orbitals, made orthogonal by Löwdin's method, and our own script averages over energy, so counts and shares are approximate.", "A shell's centre is the mean energy of the middle 80% of its filled states, over all its element's atoms, and its marks are the means around their 10% and 90% points. Its count includes its share of the bonds, so a formally empty shell has one too.", "Energies are from the Fermi level, and states are counted down to −12 eV, or −17 for Si 3p. A shell may have gaps between its marks, so its centre is a mean and needn't be a level. Weight in a distant band can pull a mark far out, and the centre too.", "Densities of states are of both spins, and are converged to about 5%, except beside narrow peaks and in dips. Those at the Fermi level are averaged over about 0.1 eV, so beside a steep edge they take in its tail.", "The rest of the states lies in shells that aren't named, such as most elements' outer s, or in no orbital, as between the atoms. Most metals' empty p shells aren't projected on, so their neighbours' counts and shares take in part of that weight.", "The remaining notes are on the crystal's structure and ground state.", "r²SCAN puts the magnetic metals Cr, Fe and Co too low in energy beside many of their compounds, so one that has been made can seem unstable, most of all where that element is among its competing phases.", "r²SCAN can give a metal moments that are too large, or that the real one lacks, and can choose the wrong order."], "caution": "The crystal's structure or ground state is in some doubt; see the notes after the results.", "values": {"filled_shells": {"Mn 3d": {"electrons_per_atom": 6.3, "centre_eV": -1.99, "lower_mark_eV": -5.5, "upper_mark_eV": -0.5}, "Fe 3d": {"electrons_per_atom": 7.2, "centre_eV": -2.09, "lower_mark_eV": -5.3, "upper_mark_eV": -0.7}, "Si 3p": {"electrons_per_atom": 2.8, "centre_eV": -5.46, "lower_mark_eV": -9.9, "upper_mark_eV": -1.8}}, "states_at_the_fermi_level_per_eV_per_atom": 0.41, "mean_states_per_eV_per_atom_in_ranges_from_the_fermi_level": {"−1.5 to 0 eV": 1.04, "−0.3 to 0 eV": 0.47, "0 to 0.3 eV": 0.39, "0 to 1.5 eV": 0.47}, "shares_at_the_fermi_level_percent": {"Mn 3d": 57, "Fe 3d": 22, "Si 3p": 10, "the rest": 11}, "states_at_the_fermi_level_per_eV_per_atom_of_its_element": {"Mn 3d": 0.92, "Fe 3d": 0.36, "Si 3p": 0.08}}, "structure": {"cell": {"a": 2.748, "c": 5.508}, "sites": [["Mn", "1a", 0, 0, 0], ["Fe", "1b", 0, 0, 0.5], ["Si", "2h", 0.5, 0.5, 0.251]], "relaxed_in": "r²SCAN", "starting_structure": "a calculated one from the Alexandria database"}, "ground_state": {"method": "r²SCAN", "program": "our DFT code", "energy_above_hull_meV_per_atom": 123, "magnetic_order": "ferromagnetic"}, "notes_on_the_results": {"notes": ["Within 1.5 eV of the Fermi level the density of states, per eV and atom and averaged over about 0.1 eV, is highest (1.66) at the lower end of that range. Within 1.5 eV of the Fermi level it is lowest (0.18) at +0.70 eV.", "The remaining notes are on the crystal's structure and ground state.", "Another structure of this formula, one from the Materials Project in space group P2_1, lies 86 meV per atom below the crystal."]}, "run_times": {"this_property": ["Our DFT code, r²SCAN single point with density of states (4 atoms, 1,183 k-points, 6,912-point k-mesh for the density of states, spin-polarised): 44 s on 4 vCPUs (AMD EPYC)."]}}